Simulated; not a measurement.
{"formula": "LaAuSi2", "space_group": "Cmcm", "property": "relaxed structure and formation energy", "method": {"name": "r²SCAN", "program": "our DFT code", "known_error": "On alloys and other crystals with few anions or none in our tests, it missed measured formation enthalpies by 0.05 eV per atom and volumes by 1.5% on average. Its competing phases and elements may have used any of our builds. Put on one zero, their energies agreed within 0.13 meV per atom in nine of ten, but about one magnetic run in fifty ended in another state."}, "notes": ["A learned potential took the relaxation's first steps, and DFT finished it. No distortion of lower symmetry was looked for, except any that an order of spins or orbitals brings, so the crystal may be unstable against one.", "The values with spin–orbit coupling rest on a further run, with no atom moved. All the others leave it out. In our tests on six compounds, our DFT code and VASP differed by 0.01 eV per atom on average in the coupling's effect on the formation energy.", "The hull is built from a list of measured and predicted phases of these elements, in the same method. Most of those were relaxed by a learned potential and then loosely by DFT, which in a few left the potential's cell as it was.", "In our tests the cohesive energies of 22 transition metals missed by 0.4 eV per atom on average, and a compound carries its elements' errors in proportion.", "The states at the Fermi level are averaged over about 0.1 eV.", "A label such as Si1 counts that element's sites, in the structure's order.", "The formation energy is relative to double hcp La, fcc Au and diamond Si."], "structure": {"cell": {"a": 4.465, "b": 17.239, "c": 4.296}, "sites": [["La", "4c", 0, 0.1015, 0.25], ["Au", "4c", 0, 0.3233, 0.25], ["Si", "4c", 0, 0.4675, 0.25], ["Si", "4c", 0, 0.7532, 0.25]], "relaxed_in": "r²SCAN", "before_relaxation": {"source": "a calculated one from the Alexandria database", "space_group": "Cmcm", "cell": {"a": 4.478, "b": 17.396, "c": 4.279}, "sites": [["La", "4c", 0, 0.1007, 0.25], ["Au", "4c", 0, 0.3248, 0.25], ["Si", "4c", 0, 0.4676, 0.25], ["Si", "4c", 0, 0.754, 0.25]]}}, "values": {"formation_energy_eV_per_atom": -0.692, "energy_above_hull_meV_per_atom": 50, "cohesive_energy_eV_per_atom": 4.86, "band_gap_eV": 0.0, "states_at_fermi_level_per_eV_per_atom": 0.28, "unenhanced_sommerfeld_coefficient_mJ_per_K2_per_mol_of_atoms": 0.65, "density_g_per_cm3": 7.88, "volume_Å3_per_atom": 20.67, "magnetic_order": "none", "formation_energy_with_spin_orbit_eV_per_atom": -0.718, "band_gap_with_spin_orbit_eV": 0.0, "states_at_fermi_level_with_spin_orbit_per_eV_per_atom": 0.28, "dimensions_of_bonding": 3, "is_polar": false, "nearest_neighbours_Å": {"Si–Si": 2.42, "Au–Si": 2.49, "La–Si": 3.21}, "neighbours": {"La": "10 Si at 3.21 to 3.44 Å and 4 Au at 3.36 Å", "Au": "5 Si (1 at 2.49, 2 at 2.52 and 2 at 2.54 Å) and 4 La at 3.36 Å", "Si1": "2 Si at 2.42 Å, 1 Au at 2.49 Å and 6 La (2 at 3.21 and 4 at 3.32 Å)", "Si2": "4 Au (2 at 2.52 and 2 at 2.54 Å), 4 Si at 3.10 Å and 4 La (2 at 3.30 and 2 at 3.44 Å)"}, "shortest_distances_of_other_pairs_Å": {"Au–Au": 4.0}, "lowest_mixture_of_other_formulas": [{"formula": "La2AuSi3", "space_group": "Fmmm", "share_of_atoms": 0.5, "formation_energy_eV_per_atom": -0.906, "structure_is_from": "Alexandria"}, {"formula": "LaAu2Si2", "space_group": "I4/mmm", "share_of_atoms": 0.417, "formation_energy_eV_per_atom": -0.693, "structure_is_from": "the Materials Project"}, {"formula": "Si", "share_of_atoms": 0.083}], "energy_above_that_mixture_meV_per_atom": 50}, "notes_on_the_results": {"notes": ["Another structure of this formula, one built by analogy with a form of LaAgSi₂, in space group Cmcm too but with its atoms arranged differently, lies 5 meV per atom below the crystal. That structure has a formation energy of −0.697 eV per atom and 20.4 Å³ per atom, and is listed with 8 atoms in its primitive cell. On its own mesh of k-points, that structure's gap is zero in r²SCAN.", "No lower state came from starting with parallel or opposed spins.", "Its electrons could fill whole bands, but these overlap the next by at least 1.05 eV."]}, "run_times": {"relaxation_and_ground_state": ["The learned potential PET-MAD, first guess at the structure, which DFT may not use (8 atoms): 10 s on 4 vCPUs (Intel Xeon).", "Our DFT code, r²SCAN single point, 9 runs (8 atoms): from 6 s (216 k-points, light settings) to 21 s (196 k-points, spin-polarised, light settings) on 4 vCPUs (Intel Xeon), summing to 2.3 min.", "Our DFT code, r²SCAN single point, 4 runs (16 atoms, spin-polarised, light settings): from 7 s (120 k-points) to 30 s (98 k-points) on 16 vCPUs, summing to 55 s.", "Our DFT code, r²SCAN relaxation (8 atoms, 280 k-points, 6 steps): 6 s on 16 vCPUs (AMD EPYC).", "Our DFT code, r²SCAN single point with band energies (8 atoms, 270 k-points, bands at 238 k-points): 18 s on 16 vCPUs (AMD EPYC).", "Our DFT code, r²SCAN single point with density of states (8 atoms, 140 k-points, 1,120-point k-mesh for the density of states): 11 s on 16 vCPUs (Intel Xeon).", "Our DFT code, r²SCAN+SOC single point with density of states (8 atoms, 140 k-points, 1,120-point k-mesh for the density of states): 14 s on 16 vCPUs (AMD EPYC).", "Together these used 38 vCPU-minutes."]}}